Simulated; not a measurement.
{"formula": "Zr2NbPd9", "space_group": "P4/mmm", "property": "relaxed structure and formation energy", "method": {"name": "r²SCAN", "program": "dft", "known_error": "On alloys and other crystals with few anions or none in our tests, it missed measured formation enthalpies by 0.05 eV per atom and volumes by 1.5% on average. Its competing phases and elements may have used any of our builds. Put on one zero, their energies agreed within 0.13 meV per atom in nine of ten, but about one magnetic run in fifty ended in another state."}, "notes": ["A learned potential took the relaxation's first steps, and DFT finished it. No distortion of lower symmetry was looked for, except any that an order of spins or orbitals brings, so the crystal may be unstable against one.", "The hull is built from a list of measured and predicted phases of these elements, in the same method. Most of those were relaxed by a learned potential and then loosely by DFT, which in a few left the potential's cell as it was.", "In our tests the cohesive energies of 22 transition metals missed by 0.4 eV per atom on average, and a compound carries its elements' errors in proportion.", "The states at the Fermi level are averaged over about 0.1 eV.", "A label such as Pd1 counts that element's sites, in the structure's order.", "The formation energy is relative to ω-Zr (lower in r²SCAN than its usual form), bcc Nb and fcc Pd (ferromagnetic in r²SCAN, unlike the real metal; the moments lower that metal by about 10 meV per Pd atom).", "Our list of phases has no other structure of this formula, so none was compared.", "r²SCAN can give a metal moments that are too large, or that the real one lacks, and can choose the wrong order."], "caution": "Some of these results are doubtful; see the notes after them.", "values": {"formation_energy_eV_per_atom": -0.638, "energy_above_hull_meV_per_atom": 74, "cohesive_energy_eV_per_atom": 5.2, "band_gap_eV": 0.0, "states_at_fermi_level_per_eV_per_atom": 0.49, "unenhanced_sommerfeld_coefficient_mJ_per_K2_per_mol_of_atoms": 1.15, "density_g_per_cm3": 10.8, "volume_Å3_per_atom": 15.8, "magnetic_order": "ferromagnetic", "kind_of_order_is_decided_in_this_method": false, "net_moment_μB_per_formula_unit": 1.19, "dimensions_of_bonding": 3, "is_polar": false, "nearest_neighbours_Å": {"Nb–Pd": 2.8, "Pd–Pd": 2.8, "Zr–Pd": 2.82}, "neighbours": {"Zr": "12 Pd (8 at 2.82 and 4 at 2.83 Å) [cuboctahedron]", "Nb": "12 Pd (8 at 2.80 and 4 at 2.82 Å) [cuboctahedron]", "Pd1": "8 Pd at 2.80 Å and 4 Nb at 2.82 Å [cuboctahedron]", "Pd2": "8 Pd (4 at 2.82 and 4 at 2.83 Å) and 4 Zr at 2.83 Å [cuboctahedron]", "Pd3": "4 Zr at 2.82 Å and 8 Pd (4 at 2.82 and 4 at 2.83 Å) [cuboctahedron]", "Pd4": "2 Nb at 2.80 Å, 8 Pd (2 at 2.80 and 6 at 2.82 Å) and 2 Zr at 2.82 Å [cuboctahedron]"}, "shortest_distances_of_other_pairs_Å": {"Zr–Nb": 3.97, "Zr–Zr": 3.98, "Nb–Nb": 3.98}, "lowest_mixture_of_other_formulas": [{"formula": "ZrPd3", "space_group": "P6_3/mmc", "share_of_atoms": 0.667, "formation_energy_eV_per_atom": -0.847, "structure_is_from": "the Materials Project"}, {"formula": "NbPd3", "space_group": "Pmmn", "share_of_atoms": 0.333, "formation_energy_eV_per_atom": -0.442, "structure_is_from": "the Materials Project"}], "energy_above_that_mixture_meV_per_atom": 74}, "structure": {"cell": {"a": 3.982, "c": 11.954}, "sites": [["Zr", "2g", 0, 0, 0.3318], ["Nb", "1a", 0, 0, 0], ["Pd", "1c", 0.5, 0.5, 0], ["Pd", "2e", 0, 0.5, 0.5], ["Pd", "2h", 0.5, 0.5, 0.3322], ["Pd", "4i", 0, 0.5, 0.1647]], "relaxed_in": "r²SCAN", "before_relaxation": {"source": "a calculated one from the Alexandria database", "space_group": "P4/mmm", "cell": {"a": 4.018, "c": 12.059}, "sites": [["Zr", "2g", 0, 0, 0.3318], ["Nb", "1a", 0, 0, 0], ["Pd", "1c", 0.5, 0.5, 0], ["Pd", "2e", 0, 0.5, 0.5], ["Pd", "2h", 0.5, 0.5, 0.3319], ["Pd", "4i", 0, 0.5, 0.1641]]}}, "notes_on_the_results": {"notes": ["The magnetic order is undecided, since the lowest states are too close to rank with confidence."]}, "run_times": {"relaxation_and_ground_state": ["The learned potential PET-MAD, first guess at the structure, which DFT may not use (12 atoms): 14 s on 4 vCPUs (AMD EPYC).", "r²SCAN single point, 6 runs (12 atoms): from 11 s (243 k-points, light settings) to 38 s (243 k-points, spin-polarised, light settings) on 4 vCPUs (Intel Xeon), summing to 2.7 min.", "r²SCAN single point, 9 runs (spin-polarised): from 10 s (24 atoms, 100 k-points, light settings) to 3.4 min (48 atoms, 108 k-points, light settings) on 16 vCPUs, summing to 7.6 min.", "r²SCAN relaxation, 2 runs (spin-polarised): 25 s (12 atoms, 196 k-points, 5 steps) and 54 s (24 atoms, 243 k-points, 4 steps) on 16 vCPUs (Intel Xeon).", "r²SCAN single point with band energies (12 atoms, 486 k-points, bands at 126 k-points, spin-polarised): 69 s on 16 vCPUs (Intel Xeon).", "Together these used 2.9 vCPU-hours."]}}